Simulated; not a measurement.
{"formula": "Sm4O4Se3", "space_group": "Amm2", "property": "electronic permittivity and Born charges", "method": {"name": "HSE06 perturbation theory, with the ions held, on the structure from r²SCAN", "program": "our DFT code", "known_error": "In our tests of HSE06 on 19 crystals without moments, the electronic permittivity was typically 2% from the measured one, and at worst 35% too low, but no tested crystal had 4f in the core."}, "notes": ["The structure's stability wasn't tested in HSE06.", "The remaining notes are on the crystal's structure and ground state.", "Sm is calculated as trivalent, with its 4f electrons held in the core, so their moment and levels are left out. Its PAW file is pslibrary's, regenerated with an added f projector that was set by agreement with VASP.", "Sm's empty 4f level may really lie below the conduction band, and narrow the gap.", "The gap in r²SCAN is typically 20 to 30% too narrow, by our tests."], "caution": "Some of these results are doubtful; see the notes after them.", "structure": {"cell": {"a": 8.408, "b": 3.945, "c": 12.737}, "sites": [["Sm", "2a", 0, 0, 0], ["Sm", "2b", 0.5, 0, 0.0168], ["Sm", "4c", 0.2369, 0, 0.6807], ["O", "2a", 0, 0, 0.5871], ["O", "2b", 0.5, 0, 0.6145], ["O", "4c", 0.2442, 0, 0.0854], ["Se", "2a", 0, 0, 0.3108], ["Se", "4c", 0.3531, 0, 0.3539]], "relaxed_in": "r²SCAN", "starting_structure": "a measured one from the Crystallography Open Database"}, "values": {"electronic_permittivity": null, "refractive_index": null, "principal_refractive_indices": null, "birefringence": null, "reflectance_below_the_gap": null, "electronic_polarisability_Å3_per_formula_unit": null, "electronic_permittivity_tensor": null, "born_charges_e": null}, "ground_state": {"method": "r²SCAN", "program": "our DFT code", "energy_above_hull_meV_per_atom": 0, "magnetic_order_without_4f_moments": "none"}, "notes_on_the_results": {"notes": ["The field's first k-mesh was too coarse, so HSE06's response is from a finer one.", "The numbers that follow are only as calculated, and are too unsure to count as results. The response to a field didn't converge with the k-points of our usual mesh, nor with those of a finer one.", "Electronic permittivity ε∞, with the ions held: 10.28 along a, 5.30 along b and 4.71 along c, with a mean of 6.76. Well below the gap and above the vibrations, the mean gives a refractive index of 2.601, and the birefringence is 1.036.", "Born charges in e, as means over directions, with their range over an element's sites: Sm +3.81 to +4.22, O −2.83 to −2.77, Se −3.36 to −0.82."]}, "run_times": {"this_property": ["Our DFT code, HSE06 single point (11 atoms, 24 k-points): 50 s on 16 vCPUs (AMD EPYC).", "Our DFT code, HSE06 DFPT permittivity and Born charges with their ground state (11 atoms, 24 k-points): 12 min on 16 vCPUs (AMD EPYC).", "Our DFT code, HSE06 DFPT permittivity and Born charges with their ground state (11 atoms, 96 k-points): 24 min on 32 vCPUs (AMD EPYC).", "Our DFT code, r²SCAN DFPT permittivity and Born charges with their ground state (11 atoms, 24 k-points): 2.2 min on 4 vCPUs (AMD EPYC).", "Our DFT code, r²SCAN DFPT permittivity and Born charges with their ground state (11 atoms, 96 k-points, 1,792-point k-mesh for the field's response in a reduced basis): 7.3 min on 32 vCPUs (AMD EPYC).", "Our DFT code, r²SCAN DFPT permittivity and Born charges with their ground state (11 atoms, 96 k-points): 2.1 min on 16 vCPUs (AMD EPYC).", "Together these used 21 vCPU-hours."]}}